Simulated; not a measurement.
{"step": "CH2NH* → CHNH* + H*", "face": "MnP-type RhSi(011)", "about": "Part of a network of reactions for the thermal atomic layer deposition of RhSi on itself. The slab was cut from the crystal at rev-vdW-DF2's lattice (a = 5.570, b = 3.107, c = 6.393 Å), and is 7.0 Å thick, with its lowest 50% of atoms held and Si outermost. In rev-vdW-DF2 it had the lowest surface energy of 38 endings of 9 low-index faces that aren't polar, each in its smallest cell, at chemical potentials midway between those of the film's equilibria with its two neighbouring solids. In rev-vdW-DF2's tests of this slab with Cl, CO and an adatom, a finer k-mesh than the energies' moved an energy of adsorption by up to 0.02 eV (1.2%), and more held layers by 0.05 eV (3.8%), where the percentages are of those energies' mean size. The film is taken to be this form of the crystal, though it may grow in another, or be amorphous.", "method": "Plane-wave PAW DFT in our DFT code. rev-vdW-DF2 made the structures and vibrations, from starts that learned potentials proposed, and r²SCAN+rVV10, optB88-vdW and RPBE are single points on those structures. optB88-vdW is close kin to rev-vdW-DF2, so their agreement shows little, and RPBE has no dispersion, so it binds large fragments too weakly. A star marks what is adsorbed. Each fragment is alone in its cell on a clean face, where a film that grows is crowded and rough. Energies are electronic, with no zero-point energy unless they say so. The slab is Rh48Si48, with its lowest 48 atoms held, in a cell of 1.58 nm² by 22.5 Å, with a dipole correction. Its k-mesh is 2×2 shifted for structures and 2×2 shifted for energies, which are extrapolated from a Gaussian smearing of 0.2 eV. Each energy had a search for lower electronic states. rev-vdW-DF2's also tested for a magnet, and the other methods have spin only where it found one. Wavenumbers are with the slab held still, so by the reduced mass the stretch of a bond to one of its atoms is too low, by up to about half where that atom is much the lighter. Reactants and products are each at their lowest found, and apart, from runs that aren't among those timed here. Free molecules and solids were relaxed in rev-vdW-DF2 too, in cells and meshes of their own, and each method has one cutoff for them and the slab. Atoms count as bonded within 1.22 times the sum of their covalent radii plus 0.1 Å, and hollows of different stacking aren't told apart.", "search": "The learned potential PET-MAD began 18 scans and 40 guesses with the bonds half made, and refined the lowest, which it also tried at 24 other places. Another learned potential climbed from 32 copies of the lowest tops. DFT tried 3 of the lowest paths, and a lower one may exist. Moves between sites and conformers are taken to be faster than the step. One calculator jumped between all these structures, which is the likely cause of any warning on its trajectory's energy.", "known_errors": ["Against 15 barriers of small molecules on Ru, Rh, Ir and NiAl, derived from measurements (three are those of functionals that match molecular beams, one of them RPBE), the mean absolute error was 0.41 eV (46% of the mean size) in rev-vdW-DF2, 0.50 (55%) in r²SCAN+rVV10, 0.35 (39%) in optB88-vdW and 0.16 (18%) in RPBE. On average rev-vdW-DF2 put the 7 from the gas 0.56 eV (77%) too low, the 5 splittings on the surface 0.29 eV (31%) too low and the 3 recombinations 0.28 eV (22%) too high. In rev-vdW-DF2, 29 differences between them of over 0.2 eV (0.87 on average) were 58% off, and 86% had the right sign. So rev-vdW-DF2 missed our pass mark (0.2 eV and 25%, with differences under 50% off and 85% right in sign). RPBE met it. Trends between faces are barely tested. No measured case had a halogen, a precursor or a large ligand, or was on Mo or a silicide.", "A random 162 steps were searched again on PET-MAD alone, about three times as hard and from another seed. In rev-vdW-DF2 its top was over 0.1 eV lower (about 14% of a typical barrier) in 24, and that much higher in 11. Only 10 of the lower ones were converged saddles that lead to the products, and those were at most 0.5 eV lower.", "As a test of the program alone, VASP made r²SCAN+rVV10 single points on the same structures for 1099 steps of smaller fragments without spin. Its barriers differed from our DFT code's by a mean 0.004 eV (0.6% of their mean size), and by at most 0.03."], "outcome": "The top is a saddle that was converged on DFT's forces, with a negative curvature along its mode. DFT relaxations from its two sides gave the structures before and after it. Those could stop at 0.05 eV/Å, so either may be a shelf and no true minimum.", "top_above_the_reactants_eV": {"rev-vdW-DF2": 0.7, "r²SCAN+rVV10": 0.69, "optB88-vdW": 0.76, "RPBE": 0.76, "range": "0.07 eV, 10% of their mean size (0.07 eV without RPBE)"}, "top_above_the_free_molecule_eV": {"rev-vdW-DF2": -0.8, "r²SCAN+rVV10": -0.99, "optB88-vdW": -0.72, "RPBE": -0.04, "range": "0.95 eV, 149% of their mean size (0.27 eV without RPBE)", "signs": "agree"}, "reaction_energy_eV": {"rev-vdW-DF2": 0.08, "r²SCAN+rVV10": 0.06, "optB88-vdW": 0.07, "RPBE": 0.11, "range": "0.05 eV, of values near zero (0.02 eV without RPBE)", "signs": "agree"}, "rates": {"about": "By transition-state theory, at kT/h over the highest in free energy of the top and the two sides, with no tunnelling, diffusion or count of equivalent paths. Where two fragments meet, a constant is per site, and is to be multiplied by both coverages. The adsorbate's atoms vibrate harmonically on a rigid slab, with imaginary modes and those under 50 cm⁻¹ raised to that, which understates the entropy of what is loosely bound.", "°C": [200, 300, 400], "forward": {"rev-vdW-DF2_zero_point_change_to_the_top_eV": -0.15, "rev-vdW-DF2_prefactor_over_the_top_at_300_°C_per_s": "8.9e+12", "log10_rate_constant_per_s": {"rev-vdW-DF2": [7.0, 8.1, 8.9], "r²SCAN+rVV10": [7.1, 8.2, 8.9], "optB88-vdW": [6.4, 7.6, 8.4], "RPBE": [6.3, 7.5, 8.4], "range": [0.8, 0.7, 0.5], "range_without_RPBE": [0.7, 0.6, 0.5]}}, "backward": {"rev-vdW-DF2_zero_point_change_to_the_top_eV": -0.04, "rev-vdW-DF2_prefactor_over_the_top_at_300_°C_per_s": "5.8e+12", "log10_rate_constant_per_s": {"rev-vdW-DF2": [6.6, 7.7, 8.4], "r²SCAN+rVV10": [6.4, 7.6, 8.3], "optB88-vdW": [5.8, 7.1, 7.9], "RPBE": [6.2, 7.4, 8.2], "range": [0.8, 0.6, 0.5], "range_without_RPBE": [0.8, 0.6, 0.5]}}, "from_the_gas": {"about": "Of an ideal gas that is trapped at every collision, and then either leaves or takes this step, on 15 sites a nm².", "collisions_per_site_and_s_at_10_Pa": [15000.0, 14000.0, 13000.0], "log10_chance_per_collision": {"rev-vdW-DF2": [0.0, 0.0, 0.0], "r²SCAN+rVV10": [0.0, 0.0, 0.0], "optB88-vdW": [0.0, 0.0, 0.0], "RPBE": [-3.9, -4.0, -4.0], "range": [3.9, 4.0, 4.0], "range_without_RPBE": [0.0, 0.0, 0.0]}}}, "in_rev-vdW-DF2": {"apart": {"CH2NH*": "C to 1 Si; N to 1 Rh and 1 Si", "CHNH*": "C to 1 Rh; N to 1 Si", "H*": "H to 1 Si"}, "along_the_path": {"before": {"eV_against_the_top_on_the_structures_mesh": -0.67, "parting_C1–H3_Å": 1.1, "bonded": "C to 1 Rh; N to 1 Si"}, "top": {"eV_against_the_top_on_the_structures_mesh": 0.0, "parting_C1–H3_Å": 1.51, "bonded": "C to 1 Rh; H to 1 Si; N to 1 Si"}, "after": {"eV_against_the_top_on_the_structures_mesh": -0.75, "parting_C1–H3_Å": 3.0, "bonded": "C to 1 Rh; H to 1 Si; N to 1 Si"}}, "at_the_top": {"bonds_to_the_slab_Å": {"C1–Rh(s)": [2.1], "H3–Si(s)": [1.66], "N4–Si(s)": [1.79]}, "own_bonds_Å": {"C1–H2": 1.1, "C1–N4": 1.36, "N4–H5": 1.02}, "bader_charge_e": -1.03, "bader_charges_e": {"C1": 0.33, "H2": 0.07, "H3": -0.38, "N4": -1.43, "H5": 0.38}, "work_function_eV": {"clean": 4.84, "with_it": 4.46}, "d_band_centre_of_the_bonded_atoms_when_clean_eV": -2.05, "largest_move_of_a_slab_atom_Å": 0.18, "wavenumbers_cm-1": "937i 182 272 363 481 515 617 862 1011 1103 1233 1292 1537 3005 3404", "structure_Å": "C1 0.00 0.00 1.30; H2 -0.31 0.84 1.93; H3 1.45 0.26 1.62; N4 -0.31 -1.27 1.69; H5 -0.42 -1.52 2.68; Rh(s) -0.01 0.09 -0.79; Si(s) 2.22 0.39 0.15; Si(s) -0.24 -2.20 0.17"}}, "notes": ["No barrier was sought between the gas and its adsorbed state."], "run_times": ["a search for a fragment's poses with the learned potential PET-MAD (101 atoms): 180 s on 16 vCPUs (AMD EPYC).", "a search for a step's saddles with the learned potential PET-MAD (101 atoms): 1,203 s on 16 vCPUs (AMD EPYC).", "rev-vdW-DF2 search for a saddle and its ends in our DFT code, with the learned potential PET-MAD choosing the steps (101 atoms): 814 s on 16 vCPUs (AMD EPYC).", "rev-vdW-DF2 relaxation of a slab in our DFT code (96 atoms): 34 s on 16 vCPUs (AMD EPYC).", "rev-vdW-DF2 single point on a slab in our DFT code, with a search for lower electronic states, 3 runs (96 to 101 atoms): 20 to 333 s each on 16 vCPUs (AMD EPYC, Intel Xeon).", "r²SCAN+rVV10 single point on a slab in our DFT code, with a search for lower electronic states, 2 runs (96 to 101 atoms): 98 to 165 s each on 16 vCPUs (AMD EPYC).", "optB88-vdW single point on a slab in our DFT code, with a search for lower electronic states, 2 runs (96 to 101 atoms): 34 to 37 s each on 16 vCPUs (AMD EPYC).", "RPBE single point on a slab in our DFT code, with a search for lower electronic states, 2 runs (96 to 101 atoms): 19 to 41 s each on 16 vCPUs (AMD EPYC, Intel Xeon).", "searches for saddles and their ends with a learned potential, and not DFT (101 atoms): 22 s on one shared H100.", "rev-vdW-DF2 force constants of an adsorbate by finite differences in our DFT code (101 atoms): 848 s on 16 vCPUs (Intel Xeon)."]}